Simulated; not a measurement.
{"formula": "Na3Li2IO6", "space_group": "C2/m", "property": "Bader charges", "method": {"name": "r²SCAN, with Bader's analysis of the density", "program": "our DFT code", "known_error": "In our tests on over 100 crystals, our DFT code's and VASP's mean charges of an element differed by 0.01 e in the median, and by about 0.3 e at most, in perchlorates, where our DFT code's match a calculation with all the electrons."}, "notes": ["A Bader charge is not an oxidation state: in a salt it's usually smaller, and in an alloy it also counts how the atoms share the space.", "Our own script averages the atoms' charges, and gives any maximum of the density on a bond between two like atoms of a non-metal or metalloid to those atoms.", "The values leave out spin–orbit coupling.", "The remaining notes are on the crystal's structure and ground state.", "The gap in r²SCAN is typically 20 to 30% too narrow, by our tests."], "values": {"mean_charges_e": {"Na": 0.87, "Li": 0.9, "I": 3.57, "O": -1.33}, "mean_basin_volumes_Å3": {"Na": 8.0, "Li": 3.5, "I": 8.5, "O": 16.7}}, "structure": {"cell": {"a": 5.582, "b": 9.985, "c": 5.196, "beta": 105.48}, "sites": [["Na", "2a", 0, 0, 0], ["Na", "4h", 0, 0.172, 0.5], ["Li", "4g", 0, 0.3727, 0], ["I", "2d", 0, 0.5, 0.5], ["O", "4i", 0.2841, 0, 0.7267], ["O", "8j", 0.1889, 0.3659, 0.7222]], "relaxed_in": "r²SCAN", "starting_structure": "a calculated one, made by putting other elements into a structure from the Materials Project or the Crystallography Open Database and relaxing it with the learned potential PET-OMat"}, "ground_state": {"method": "r²SCAN", "program": "our DFT code", "energy_above_hull_meV_per_atom": 13, "magnetic_order": "none"}, "notes_on_the_results": {"notes": ["The remaining notes are on the crystal's structure and ground state.", "Another structure of this formula, one from Alexandria in space group C2/m too but with its atoms arranged differently, lies 9 meV per atom below the crystal."]}, "run_times": {"this_property": ["Our DFT code, r²SCAN single point with Bader charges (12 atoms, 288 k-points): 28 s on 4 vCPUs (Intel Xeon)."]}}